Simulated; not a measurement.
{"formula": "K2Na2HgAs2", "space_group": "R-3m", "property": "effective masses", "method": {"name": "r²SCAN+rVV10 without spin–orbit coupling or phonons, as the bare bands' conductivity masses, averaged over each edge's carriers at 300 K", "program": "The DFT code and BoltzTraP2 26.3.1", "known_error": "We have no test on bands as narrow as its holes', whose masses depend strongly on the functional, and whose real carriers often hop as small polarons, while in our tests the electrons' masses of 12 semiconductors were 8% off HSE06's."}, "notes": ["A carrier's mass is the harmonic mean over directions.", "The distance to the next band is the least at one k-point, among the states within 0.1 eV of the edge.", "Spin–orbit coupling on its heavy atoms can change the masses markedly.", "Spin–orbit coupling splits a degenerate valence top, and can make the holes' density-of-states mass lighter.", "The remaining notes are on the crystal's structure and ground state.", "Without spin–orbit coupling, a narrow gap in r²SCAN+rVV10 of a compound of Sb, Te, Hg or Tl can be too wide as well as too narrow."], "values": {"electron_mass_mₑ": 0.27, "electron_masses_by_direction_mₑ": {"in the ab plane": 0.3, "along c": 0.23}, "electron_density_of_states_mass_mₑ": 0.27, "effective_density_of_conduction_states_at_300_K_per_cm3": 3.4e+18, "conduction_bottom_at": "Γ", "distance_to_the_next_conduction_band_eV": 2.0, "hole_mass_mₑ": 3.3, "hole_masses_by_direction_mₑ": {"in the ab plane": 3.2, "along c": 3.6}, "hole_density_of_states_mass_mₑ": 5.6, "effective_density_of_valence_states_at_300_K_per_cm3": 3.4e+20, "valence_top_at": "Γ", "distance_to_the_next_valence_band_eV": 0.0}, "structure": {"cell": {"a": 5.29, "c": 28.356}, "sites": [["K", "6c", 0, 0, 0.2053], ["Na", "6c", 0, 0, 0.3926], ["Hg", "3a", 0, 0, 0], ["As", "6c", 0, 0, 0.0871]], "relaxed_in": "r²SCAN+rVV10", "starting_structure": "a calculated one from the Open Quantum Materials Database"}, "ground_state": {"method": "r²SCAN+rVV10", "program": "dft", "energy_above_hull_meV_per_atom": 28, "magnetic_order": "none"}, "notes_on_the_results": {"notes": ["Two bands meet at the valence top, to within 5 meV."]}, "run_times": {"this_property": ["r²SCAN+rVV10 single point with band energies, 2 runs (7 atoms, 49 k-points): 11 s (bands at 35 k-points) and 11 s (bands at 55 k-points) on 4 vCPUs (Intel Xeon).", "r²SCAN+rVV10 single point with band energies, 4 runs (7 atoms, 49 k-points): from 9 s (bands at 191 k-points) to 11 s (bands at 320 k-points) on 16 vCPUs (Intel Xeon), summing to 40 s.", "BoltzTraP2, band interpolation and Boltzmann transport (7 atoms, 3 bands, 452 irreducible k-points): 16 s on 4 vCPUs (AMD EPYC).", "Together these used 13 vCPU-minutes."]}}